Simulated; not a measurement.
{"formula": "Sr3Mg7Sn4", "space_group": "C2/m", "property": "Mössbauer parameters", "of": {"nucleus": "119Sn"}, "method": {"name": "r²SCAN", "program": "dft", "known_error": "In our tests its isomer shifts missed 27 measured ones by 0.12 mm/s on average, and its splittings were typically a quarter off, and too large for tin(II)."}, "notes": ["The parameters are for atoms at rest. Velocities are for the γ ray of 23.87 keV. The splitting has the sign of eQVzz, for the excited level's tabulated quadrupole moment Q of −132 mb (Stone, IAEA, INDC(NDS)-0833, 2021). A site's number counts its element's sites in the structure's order.", "The isomer shift is against CaSnO₃ or SnO₂, from the density at the nucleus by a straight line that is fitted to the measured shifts of 27 sites. How well it ranks similar crystals hasn't been tested.", "Spin–orbit coupling is left out, which can move the gradients at and beside Sn. In our tests it moved some heavy elements' by next to nothing, and Bi's in Bi₂Se₃ by over half."], "values": {"sites": {"Sn1": {"isomer_shift_mm_per_s": 1.89, "quadrupole_splitting_mm_per_s": -0.92, "Vzz_1e21_V_per_m2": 10.6, "asymmetry": 0.5, "Vzz_axis": "at 60° to its shortest bond (to Mg)"}, "Sn2": {"isomer_shift_mm_per_s": 1.82, "quadrupole_splitting_mm_per_s": -0.69, "Vzz_1e21_V_per_m2": 7.76, "asymmetry": 0.7, "Vzz_axis": "along c (towards a neighbouring Mg)"}}, "mean_isomer_shift_mm_per_s": 1.86}, "structure": {"cell": {"a": 17.964, "b": 4.743, "c": 10.985, "beta": 124.84}, "sites": [["Sr", "2a", 0, 0, 0], ["Sr", "4i", 0.3038, 0, 0.2994], ["Mg", "2c", 0, 0, 0.5], ["Mg", "4i", 0.1604, 0, 0.4297], ["Mg", "4i", 0.3215, 0, 0.9786], ["Mg", "4i", 0.492, 0, 0.6941], ["Sn", "4i", 0.1214, 0, 0.837], ["Sn", "4i", 0.3451, 0, 0.7322]], "relaxed_in": "r²SCAN", "starting_structure": "a calculated one from the Alexandria database"}, "ground_state": {"method": "r²SCAN", "program": "dft", "energy_above_hull_meV_per_atom": 33, "magnetic_order": "none"}, "notes_on_the_results": {"notes": ["By Löwdin's projections, Sn1's valence shell holds 1.57 s and 4.02 p electrons, of which the p orbital along the axis of Vzz holds 1.28 electrons, and the two across it 1.37 each on average; Sn2's valence shell holds 1.51 s and 3.99 p electrons, of which the p orbital along the axis of Vzz holds 1.30 electrons, and the two across it 1.35 each on average. These counts move charge from anions to cations, so they compare only between sites with like neighbours, and to about 0.03 electron. In our tests an imbalance of under 0.2 electron followed the gradient poorly. In a few test crystals an s electron was worth about +3.6 mm/s of shift, and a p electron −0.4."]}, "run_times": {"this_property": ["r²SCAN single point with electric field gradients, 2 runs (14 atoms): 16 s (288 k-points) and 25 s (540 k-points) on 16 vCPUs (AMD EPYC).", "r²SCAN single point (14 atoms, 288 k-points): 25 s on 16 vCPUs (AMD EPYC).", "Together these used 18 vCPU-minutes."]}}